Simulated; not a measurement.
{"formula": "Ti3TaO8", "space_group": "P2", "property": "surface energy and band edges", "of": {"face": "(0 1 0)", "terminations": ["2 O, with Ti at 0.17 Å beneath it as cut", "2 O, with Ti at 0.21 Å beneath it as cut"]}, "method": {"name": "r²SCAN on a slab, with HSE06 for the band edges that are marked so", "program": "dft", "known_error": "Magnets with a gap are untested, and on ten faces of other crystals ionisation energies were on average 0.8 eV too low in r²SCAN and 0.4 eV off in HSE06, and up to 1.7 and 1.1 too low."}, "notes": ["Those differ slightly, which adds to the error of any difference between the runs, and can by itself fail a check.", "The slab was started in the crystal's magnetic order, and no other was tried at the face.", "The band edges given are the crystal's own.", "The surface stress is rough: in our test on one face of a metal, it went from 0.8 to 1.9 N/m with the mesh and the thickness.", "The cut breaks 17.4 Ti–O (2.03 to 2.07 Å) bonds per nm², for the two new faces together.", "The slab's two sides differ, so its energy and stress are their means, and any pair of numbers is in the order of the terminations.", "The slab's atoms weren't shaken in DFT, so any distortion that orders the orbitals at the face may have been missed. In our tests with a U on six faces whose ions have a choice of orbitals, shaking lowered two surface energies, by 12 and 23%.", "The slab is bare and stoichiometric. A learned potential (PET-OMat) chose its cut and starting positions, from which r²SCAN relaxed it, with its middle held. A reconstruction may have been missed.", "The values leave out spin–orbit coupling.", "The remaining notes are on the crystal's structure and ground state.", "r²SCAN can choose the wrong magnetic order, or give one to a crystal that really has none."], "caution": "Some of these results are doubtful; see the notes after them.", "structure": {"cell": {"a": 4.617, "b": 5.564, "c": 4.988, "beta": 90.76}, "sites": [["Ti", "1a", 0, 0, 0], ["Ti", "1b", 0, 0.6887, 0.5], ["Ti", "1c", 0.5, 0.526, 0], ["Ta", "1d", 0.5, 0.1855, 0.5], ["O", "2e", 0.2294, 0.9699, 0.6635], ["O", "2e", 0.2327, 0.7263, 0.1651], ["O", "2e", 0.2714, 0.2283, 0.167], ["O", "2e", 0.2755, 0.4697, 0.6683]], "relaxed_in": "r²SCAN", "starting_structure": "a guess, made by putting other elements into another crystal's structure, and relaxing or resizing it with learned potentials", "slab": {"atoms": 72, "thickness_A": 16.7, "surface_cell": {"a": 6.75, "b": 6.84, "gamma": 94.4}}}, "values": {"mean_surface_energy_J_per_m2": 1.26, "ionisation_energy_eV": [4.23, 4.37], "electron_affinity_eV": [3.99, 4.13], "ionisation_energy_hse06_eV": [5.0, 4.48], "electron_affinity_hse06_eV": [4.0, 3.48], "work_function_eV": [4.07, 4.22], "mean_tensile_surface_stress_averaged_over_directions_N_per_m": 2.0, "outer_atoms_move_out_from_slab_middle_A": [{"O": 0.02}, {"O": 0.04}]}, "ground_state": {"method": "r²SCAN", "program": "dft", "energy_above_hull_meV_per_atom": 7, "magnetic_order": "antiferromagnetic"}, "notes_on_the_results": {"notes": ["The slab has no gap. That may be because its faces have states of their own or charge passes between them, but also because its d or f electrons have filled other orbitals than in the crystal, so all its values are doubtful.", "HSE06 was run on a mesh that is coarse for a slab with no gap, so its band edges are less sure.", "In r²SCAN+U (U = 1.4 eV on Ti) the crystal has a gap of 0.46 eV. Here it's relaxed and cut without the U, which our slabs keep only for closed shells, or for magnets with a clear gap. The slab's d or f electrons may still have settled in other orbitals than the crystal's, which isn't checked directly.", "The remaining notes are on the crystal's structure and ground state.", "In its magnetic order, a distortion strains the crystal by up to 0.3% and shifts atoms by up to 0.07 Å, which is averaged out in the structure that is given.", "In r²SCAN, a gap as narrow as this crystal's is often half the real one, or less."]}, "run_times": {"this_property": ["The learned potential PET-OMat, first guess at the structure, which DFT may not use (24 atoms): 8 s on 4 vCPUs (Intel Xeon).", "The learned potential PET-OMat, screening and relaxations of candidate slabs, 4 runs: from 1.8 min (at most 96 atoms, 1 face) to 5.5 min (at most 96 atoms, 9 faces) on 16 vCPUs, summing to 15 min.", "r²SCAN single point, 17 runs (spin-polarised): from 26 s (24 atoms, 120 k-points) to 14 min (72 atoms, 64 k-points, cell with vacuum) on 16 vCPUs (AMD EPYC), summing to 59 min.", "r²SCAN single point, 3 runs (120 atoms, 64 k-points, spin-polarised, cell with vacuum): 7.6 to 12 min each on 32 vCPUs, summing to 28 min.", "r²SCAN relaxation in a fixed cell (48 atoms, 16 k-points, spin-polarised, cell with vacuum, 13 steps): 36 min on 16 vCPUs (AMD EPYC).", "r²SCAN relaxation in a fixed cell, 10 runs (spin-polarised, cell with vacuum): from 1.8 min (48 atoms, 16 k-points, 6 steps) to 13 min (120 atoms, 25 k-points, 6 steps) on 16 vCPUs (AMD EPYC), summing to 67 min.", "r²SCAN single point, 3 runs (72 atoms, 64 k-points, spin-polarised, cell with vacuum): 58 to 87 min each on 16 vCPUs (AMD EPYC), summing to 3.6 h.", "r²SCAN single point with band energies (72 atoms, 64 k-points, bands at 20 k-points, spin-polarised, cell with vacuum): 9.3 min on 16 vCPUs (AMD EPYC).", "r²SCAN single point with band energies (120 atoms, 64 k-points, bands at 20 k-points, spin-polarised, cell with vacuum): 9.7 min on 32 vCPUs (AMD EPYC).", "HSE06 single point with band energies (24 atoms, 3×3×3 k-mesh, bands at 7 k-points, spin-polarised): 1.8 min on 16 vCPUs (AMD EPYC).", "r²SCAN single point with band energies, 2 runs (24 atoms, bands at 1 k-point, spin-polarised): 13 s (3×3×3 k-mesh) and 22 s (80 k-points) on 16 vCPUs (AMD EPYC).", "r²SCAN single point with band energies (120 atoms, 64 k-points, bands at 20 k-points, spin-polarised, cell with vacuum): 12 min on 32 vCPUs (AMD EPYC).", "r²SCAN single point, 2 runs (9 k-points, spin-polarised, cell with vacuum): 45 s (48 atoms) and 64 s (72 atoms) on 16 vCPUs (AMD EPYC).", "r²SCAN single point (120 atoms, 64 k-points, spin-polarised, cell with vacuum): 7.8 min on 32 vCPUs (AMD EPYC).", "HSE06 single point, 4 runs (9 k-points, spin-polarised, cell with vacuum): from 4.6 min (48 atoms) to 17 min (72 atoms) on 16 vCPUs (AMD EPYC), summing to 42 min.", "r²SCAN relaxation in a fixed cell (120 atoms, 25 k-points, spin-polarised, cell with vacuum, 7 steps): 11 min on 16 vCPUs (AMD EPYC).", "Together these used 154 vCPU-hours.", "These runs were for 4 cuts of its faces together."]}}